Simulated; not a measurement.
{"formula": "NiAu2Sn4", "space_group": "R-3m", "property": "relaxed structure and formation energy", "method": {"name": "r²SCAN", "program": "dft", "known_error": "On alloys and other crystals with few anions or none in our tests, it missed measured formation enthalpies by 0.05 eV per atom and volumes by 1.5% on average. Its competing phases and elements may have used any of our builds. Put on one zero, their energies agreed within 0.13 meV per atom in nine of ten, but about one magnetic run in fifty ended in another state."}, "notes": ["A learned potential took the relaxation's first steps, and DFT finished it. No distortion of lower symmetry was looked for, except any that an order of spins or orbitals brings, so the crystal may be unstable against one.", "The values with spin–orbit coupling rest on a further run, with no atom moved. All the others leave it out.", "The hull is built from a list of measured and predicted phases of these elements, in the same method. Most of those were relaxed by a learned potential and then loosely by DFT, which in a few left the potential's cell as it was.", "In our tests the cohesive energies of 22 transition metals missed by 0.4 eV per atom on average, and a compound carries its elements' errors in proportion.", "The states at the Fermi level are averaged over about 0.1 eV.", "A label such as Sn1 counts that element's sites, in the structure's order.", "The formation energy is relative to ferromagnetic fcc Ni, fcc Au and grey Sn.", "r²SCAN puts grey tin, the reference for Sn, about 0.1 eV per atom too far below white tin, the metal (against the real difference in Mehl et al., arXiv:2010.07168). So a metal's formation energy can be about 0.1 eV too high for each Sn atom, as our fit to measured intermetallics also finds, with a wide scatter. That changes its energy above the hull only where elemental Sn is a competing phase."], "values": {"formation_energy_eV_per_atom": -0.092, "energy_above_hull_meV_per_atom": 61, "cohesive_energy_eV_per_atom": 3.6, "band_gap_eV": 0.0, "states_at_fermi_level_per_eV_per_atom": 0.45, "unenhanced_sommerfeld_coefficient_mJ_per_K2_per_mol_of_atoms": 1.06, "density_g_per_cm3": 10.01, "volume_Å3_per_atom": 21.98, "magnetic_order": "none", "formation_energy_with_spin_orbit_eV_per_atom": -0.1, "band_gap_with_spin_orbit_eV": 0.0, "states_at_fermi_level_with_spin_orbit_per_eV_per_atom": 0.44, "dimensions_of_bonding": 3, "is_polar": false, "nearest_neighbours_Å": {"Ni–Au": 2.59, "Ni–Sn": 2.72, "Au–Sn": 2.76}, "neighbours": {"Ni": "2 Au at 2.59 Å and 6 Sn at 2.72 Å", "Au": "1 Ni at 2.59 Å and 7 Sn (3 at 2.76, 3 at 2.98 and 1 at 2.99 Å)", "Sn1": "4 Au (3 at 2.76 and 1 at 2.99 Å) and 3 Sn at 3.15 Å", "Sn2": "3 Ni at 2.72 Å, 3 Au at 2.98 Å and 3 Sn at 3.24 Å"}, "lowest_mixture_of_other_formulas": [{"formula": "NiAuSn2", "space_group": "P-3m1", "share_of_atoms": 0.571, "formation_energy_eV_per_atom": -0.196, "structure_is_from": "the Materials Project"}, {"formula": "Au2Sn3", "space_group": "Pnma", "share_of_atoms": 0.357, "formation_energy_eV_per_atom": -0.115, "structure_is_from": "our own calculations"}, {"formula": "Sn", "share_of_atoms": 0.071}], "energy_above_that_mixture_meV_per_atom": 61}, "structure": {"cell": {"a": 4.374, "c": 27.853}, "sites": [["Ni", "3a", 0, 0, 0], ["Au", "6c", 0, 0, 0.0928], ["Sn", "6c", 0, 0, 0.2003], ["Sn", "6c", 0, 0, 0.3697]], "relaxed_in": "r²SCAN", "before_relaxation": {"source": "a calculated one from the Alexandria database", "space_group": "C2/m", "cell": {"a": 7.701, "b": 4.422, "c": 9.713, "beta": 104.62}, "sites": [["Ni", "2a", 0, 0, 0], ["Au", "4i", 0.0939, 0, 0.2782], ["Sn", "4i", 0.1997, 0, 0.6016], ["Sn", "4i", 0.369, 0, 0.1101]]}}, "notes_on_the_results": {"notes": ["The crystal's relaxation began in space group C2/m with 7 atoms in the primitive cell, and ended within 0.03 Å of the higher symmetry of space group R-3m.", "Another structure of this formula, one from Alexandria in space group C2/m, lies 53 meV per atom below the crystal. That structure has a formation energy of −0.146 eV per atom and 21.8 Å³ per atom, and is listed with 7 atoms in its primitive cell. On its own mesh of k-points, that structure's gap is zero in r²SCAN.", "No lower state came from starting with parallel or opposed spins."]}, "run_times": {"relaxation_and_ground_state": ["The learned potential PET-OMat, first guess at the structure, which DFT may not use (7 atoms): 9 s on 4 vCPUs (AMD EPYC).", "r²SCAN single point, 9 runs (7 atoms): from 8 s (243 k-points, light settings) to 23 s (243 k-points, spin-polarised, light settings) on 4 vCPUs, summing to 1.9 min.", "r²SCAN single point, 4 runs (14 atoms, spin-polarised, light settings): from 12 s to 22 s (both of those: 120 k-points) on 16 vCPUs, summing to 68 s.", "r²SCAN relaxation, 2 runs (7 atoms): 12 s (240 k-points, 7 steps) and 16 s (576 k-points, 5 steps) on 16 vCPUs (AMD EPYC).", "r²SCAN single point with band energies (7 atoms, 288 k-points, bands at 396 k-points): 16 s on 16 vCPUs (AMD EPYC).", "r²SCAN single point with density of states (7 atoms, 144 k-points, 1,152-point k-mesh for the density of states): 8 s on 16 vCPUs (AMD EPYC).", "r²SCAN+SOC single point with density of states (7 atoms, 144 k-points, 1,152-point k-mesh for the density of states): 28 s on 16 vCPUs (AMD EPYC).", "Together these used 48 vCPU-minutes."]}}